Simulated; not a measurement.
{"formula": "Mn3Co2RuAs3", "space_group": "Amm2", "property": "magnetic ground state among collinear orders", "method": {"name": "r²SCAN", "program": "dft", "known_error": "On metals of V to Ni other than oxides and halides in our tests, it told rightly whether a magnet has a net moment or is an antiferromagnet in 82 of 96, made strong magnets' net moments 14% too large on average, and gave moments to 13 of 22 that have no magnetic order. Its competing phases and elements may have used any of our builds. Put on one zero, their energies agreed within 0.13 meV per atom in nine of ten, but about one magnetic run in fifty ended in another state."}, "notes": ["The moments are spins alone, and a site's is that within a sphere whose radius is about 0.4 of its atom's shortest bond.", "A label such as Mn1 counts that element's sites, in the structure's order.", "The polarisation is averaged over about 0.1 eV.", "Moments that are too large can reverse the polarisation's sign, as they do in iron.", "r²SCAN puts the magnetic metals Cr, Fe and Co too low in energy beside many of their compounds, so one that has been made can seem unstable, most of all where that element is among its competing phases.", "In our tests r²SCAN made most magnetic metals' net moments too large, a few by over half. A weak moment can be several times too large, and even a large one may not be real.", "r²SCAN's large moments on Mn made several metals' volumes over 5% too large in our tests."], "caution": "Some of these results are doubtful; see the notes after them.", "values": {"magnetic_order": "ferromagnetic", "kind_of_order_is_decided_in_this_method": true, "net_moment_μB_per_formula_unit": 12.6, "magnetisation_T": 1.19, "site_moments_μB": {"Mn1": 3.69, "Mn2": 3.75, "Co": 0.74, "Ru": 0.11, "As1": -0.04, "As2": -0.07}, "spin_polarisation_at_fermi_level_percent": 13, "list_of_orders": [{"order": "parallel spins", "energy_meV_per_magnetic_atom": 0}, {"order": "spins opposed in none of the Mn1–Mn2 pairs at 3.20 Å, none at 3.26 Å and all of the Mn1–Mn1 pairs at 3.65 Å", "energy_meV_per_magnetic_atom": 13.2}, {"order": "spins opposed in all of the Mn1–Mn2 pairs at 3.20 Å, all at 3.26 Å and all of the Mn1–Mn1 pairs at 3.65 Å", "energy_meV_per_magnetic_atom": 29}]}, "structure": {"cell": {"a": 3.654, "b": 10.644, "c": 6.345}, "sites": [["Mn", "2a", 0, 0, 0], ["Mn", "4d", 0, 0.209, 0.3759], ["Co", "4e", 0.5, 0.1241, 0.7203], ["Ru", "2b", 0.5, 0, 0.3423], ["As", "2a", 0, 0, 0.6019], ["As", "4e", 0.5, 0.1704, 0.0845]], "relaxed_in": "r²SCAN", "starting_structure": "a calculated one, made by putting other elements into a structure from the Materials Project or the Crystallography Open Database and relaxing it with the learned potential PET-OMat"}, "ground_state": {"method": "r²SCAN", "program": "dft", "energy_above_hull_meV_per_atom": 46}, "notes_on_the_results": {"notes": ["By their coarse meshes of k-points, the list's energies can be several meV off.", "This is the lowest state found from 17 collinear starts. The list's distances and energies, per Mn or Co atom, are from rougher runs with fewer k-points, on the structure relaxed from parallel spins. With the two compared states relaxed and with the full k-points, the best other state lies 7.6 meV per Mn or Co atom higher. The list leaves out further states, from +40 up."]}}